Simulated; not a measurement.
{"formula": "Hf2Ga", "space_group": "I4/mcm", "property": "plasma frequency and Fermi velocity", "method": {"name": "r²SCAN", "program": "The DFT code and BoltzTraP2 26.3.1", "known_error": "In our tests on 28 metals, its plasma frequencies missed the measured ones by 13% in the median and were mostly too high, most of all in the magnets Fe and FeSn, at 1.7 and 2.6 times the measured."}, "notes": ["BoltzTraP2 interpolated the bands from 1183 irreducible k-points. The sums over the Fermi surface are at 300 K, without spin–orbit coupling. The plasma frequency is Drude's, unscreened. All electrons are taken to have one mean free path λ, which isn't calculated. Correlations that make electrons heavier are left out."], "values": {"plasma_frequency_eV": 4.1, "rms_fermi_velocity_1e5_m_per_s": 3.8, "resistivity_times_mean_free_path_1e-16_ohm_m2": 12.2, "lowest_plasma_frequency_eV": 3.39, "highest_plasma_frequency_eV": 5.25, "resistivity_times_mean_free_path_along_best_axis_1e-16_ohm_m2": 8.51, "resistivity_times_mean_free_path_along_worst_axis_1e-16_ohm_m2": 15.5}, "structure": {"cell": {"a": 6.681, "c": 5.263}, "sites": [["Hf", "8h", 0.1541, 0.6541, 0], ["Ga", "4a", 0, 0, 0.25]], "relaxed_in": "r²SCAN", "starting_structure": "a measured one from the Crystallography Open Database"}, "ground_state": {"method": "r²SCAN", "program": "dft", "energy_above_hull_meV_per_atom": 0, "magnetic_order": "none"}, "notes_on_the_results": {"notes": ["The plasma frequency is 3.39 eV in the ab plane and 5.25 along c, with a root mean square of 4.10.", "The resistivity times λ is 15.5 × 10⁻¹⁶ Ω m² in the ab plane and 8.51 along c, with a harmonic mean of 12.2."]}, "run_times": {"this_property": ["r²SCAN single point with band energies, 2 runs (6 atoms, 360 k-points): 17 s (bands at 196 k-points) and 18 s (bands at 75 k-points) on 4 vCPUs (AMD EPYC).", "r²SCAN single point with band energies, 5 runs (6 atoms, 360 k-points): from 5 s (bands at 320 k-points) to 15 s (bands at 1,183 k-points) on 16 vCPUs (AMD EPYC), summing to 42 s.", "BoltzTraP2, band interpolation and Boltzmann transport, 4 runs (6 atoms): from 4 s (5 bands, 75 irreducible k-points) to 13 s (7 bands, 1,183 irreducible k-points) on 4 vCPUs (Intel Xeon), summing to 27 s.", "Together these used 15 vCPU-minutes."]}}